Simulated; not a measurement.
{"formula": "La6MoO12", "space_group": "R-3", "property": "point defect", "of": {"defect": "interstitial H"}, "method": {"name": "r²SCAN supercell at one k-point, searched from several starting structures in PBEsol, corrected for its size, and set against HSE06's band edges", "program": "VASP 6.6.1, with our DFT code for the band edges and the permittivity, and pydefect 0.10.1 for the correction", "known_error": "This sort of defect wasn't checked systematically, but donors' levels deeper than 0.1 eV were 0.4 eV from measured ones on average, and anion vacancies' 0.6 eV; formation energies were 0.5 eV off for Schottky and Frenkel pairs, nearly all in halides, and a like calculation of neutral oxygen vacancies was 0.8 eV off."}, "notes": ["Charges from +1 to −3 were calculated, in a supercell of 57 atoms whose images lie 9.9 Å apart. There, at one mean-value k-point, away from Γ, VASP relaxed 17 defect structures with PBEsol, and then, with r²SCAN, the best at each charge that the defect held. A relaxation stops, often at its first step in the second functional, once it is predicted to gain under 4 meV more in the first or 8 meV in the second, and that gain is counted. One that runs out of steps may have up to 50 meV left. The size correction (after Kumagai and Oba) uses a static permittivity of 22 to 36 by axis.", "Only its likeliest places were calculated, so a lower one may have been missed. Only the nearest neighbours are listed, so longer bonds may be left out.", "The remaining notes are on the crystal's structure and ground state.", "The gap in r²SCAN is typically 20 to 30% too narrow, by our tests."], "caution": "Some of these results are doubtful; see the notes after them.", "structure": {"cell": {"a": 10.294, "c": 9.939}, "sites": [["La", "18f", 0.0482, 0.2566, 0.6486], ["Mo", "3a", 0, 0, 0], ["O", "18f", 0.0375, 0.2277, 0.4046], ["O", "18f", 0.0403, 0.1754, 0.8939]], "relaxed_in": "r²SCAN", "starting_structure": "a calculated one from the Alexandria database"}, "values": {"stable_charges": null, "transition_levels": null, "formation_energy_with_fermi_level_at_valence_band_top_eV": null, "formation_energy_with_fermi_level_in_mid_gap_eV": null}, "ground_state": {"method": "r²SCAN", "program": "our DFT code", "energy_above_hull_meV_per_atom": 8, "magnetic_order": "none"}, "notes_on_the_results": {"notes": ["The band edges are HSE06's, by our DFT code, 3.7 eV apart. Aligned by the mean electrostatic potential, HSE06's valence-band top lies 0.66 eV below r²SCAN's, and its conduction-band bottom 0.29 eV above r²SCAN's, whose gap is 2.78 eV with the supercell's settings. Unless it is said below, a deep level stays put while those edges move, so its depth changes by that edge's shift.", "The defect's levels aren't settled, since at a charge of −3 a run didn't finish or didn't settle.", "The study goes on without counting those runs of the defect, so none of the numbers below is settled. That leaves no calculated state at a charge of −3, though one there may be stable. It may lie far lower, so any formation energy below may be far too high, and any charge beyond those that were calculated is a guess. As the Fermi level rises through the gap, the defect's charge goes from +1 to 0, then −2. (+1/0) lies 2.65 eV above the valence-band top and 1.07 eV below the conduction-band bottom: its electron traps itself on a single Mo (one with 6 O neighbours). That comes from the closed shell's own orbital, counted from the band edge, which avoids the self-interaction that spreads such a carrier. This level moves with that edge, so HSE06's shift is no part of its depth. (0/−2) isn't settled: it comes out 3.71 eV above the valence-band top and 0.01 eV below the conduction-band bottom, but would move towards the trapped electron's level by as much as that one is too deep, divided by its change of charge. The crossing (+1/−2) doesn't depend on that, and lies 3.36 eV above the valence-band top. A missing state could only deepen the donor level.", "At a charge of +1, it has 1 O at 0.97 Å. At a charge of −2, with one unpaired electron and 88% of the atoms' spin on one Mo, it has 3 La at 2.28 Å and 3 O at 2.54 Å. At a charge of 0 the defect has the trapped electron. 71% of its orbital is on one Mo, with 20% in all on three O nearby. The Mo's 6 bonds to O, of 1.82 to 2.26 Å, change by between −0.01 and +0.12 Å.", "Formation energy, not settled: −0.18 eV with the Fermi level in mid-gap (−2.05 eV at the valence-band top and 0.59 eV at the conduction-band bottom), under the conditions of growth that favour the defect most, with a chemical potential, counted from the element at 0 K, of −0.71 eV for H, in equilibrium with H₂ gas at 1000 K and 1 bar. Steam and other gaseous compounds are counted only as solids at 0 K, so in a crystal that hydrogen reduces easily the true energy is higher. Where the energy is below zero, the defect would form until it had moved the Fermi level. From H₂ gas at 1000 K and 1 bar, whatever else that would form, H⁺ costs −2.05 eV with the Fermi level at the valence-band top.", "At a charge of 0 the defect can capture a hole from the valence-band top, which frees 2.65 eV. Its luminescence isn't settled, since its levels aren't, so these numbers are only for information. The atoms then move, by 1.9 amu^½ Å in mass-weighted distance, and give 0.90 eV to phonons, so the emission peaks at 1.76 eV. Of that relaxation, 0.33 eV is the correction for the cell's size, mostly for the ions' polarisation beyond it. The motion and its forces are only those within the cell. By the forces that set off that motion, the phonons' mean energy is 69 meV, and so the Huang–Rhys factor is 13. That makes the band 0.58 eV wide at half its height in the cold, and 0.63 eV at 300 K. The two states' parabolas cross 0.86 eV up, which is the classical barrier to capture without light. Any error in HSE06's gap passes into these energies.", "At a charge of −3 at least one starting structure didn't settle, or rearranged the whole cell, and is left out."]}, "run_times": {"this_property": ["Our DFT code, r²SCAN single point (19 atoms, 54 k-points): 9 s on 4 vCPUs (Intel Xeon 6975P-C).", "Our DFT code, HSE06 single point with band energies (19 atoms, 54 k-points, bands at 2 k-points): 2.5 min on 16 vCPUs (AMD EPYC).", "Our DFT code, r²SCAN single point with band energies (19 atoms, 81 k-points, bands at 4 k-points): 19 s on 4 vCPUs (Intel Xeon Platinum 8488C).", "Our DFT code, r²SCAN DFPT Γ-point phonons, permittivity and Born charges with their ground state (19 atoms, 54 k-points, further k-points of its own for the field's response): 2.0 min on 4 vCPUs (Intel Xeon 6975P-C).", "pydefect, finite-size charge corrections, 22 runs: 2 to 3 s each on 4 vCPUs (AMD EPYC), summing to 55 s.", "Its runs, timed or not, include those on the perfect crystal, and any on an element, but not those behind its hull of competing phases."]}}